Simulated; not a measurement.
{"material": "amorphous Si₅₁H₂₉B₁₃O₇ at 1.870 g/cm³", "family": "covalent amorphous films", "design": {"base": "Si", "second": "O", "second_percent": 7, "third": "H", "third_percent": 29, "fourth": "B", "fourth_percent": 13, "packing": 85}, "nominal_atomic_percent": {"B": 13.0, "H": 29.0, "O": 7.0, "Si": 51.0}, "method": "One cell of this glass, which learned potentials quenched from the melt and DFT then relaxed. One cell's values scatter about the glass's. Springs hindered gas molecules from forming while it was hot, and O from bonding to C or H. The density is an input. So fast a quench leaves far more dangling bonds than a real film has, and the composition may really crystallise or unmix. VASP then calculated the cells in r²SCAN+rVV10 at one k-point, without spin. A cell counts as relaxed if no force is over 0.15 eV/Å. A learned potential proposes how the ions follow a strain or a field, and directions in which it slides are pinned. That can leave one cell's modulus a fifth too high. The moduli are Voigt's averages, an upper bound. Neighbours are counted within 0.4 Å of the sum of their covalent radii but not across four-membered rings, and their means are over the atoms other than hydrogen. The mean bond length averages each kind of bond's median, and leaves out bonds to hydrogen. The formation energy is from the elements' crystals and molecules, whose runs had their own cutoff and k-meshes, with no correction. The electrons' responses are plain r²SCAN's. The spectrum is of independent electrons on a finer mesh, with the empty bands raised by HSE06's shift. The index is at 633 nm, from ε∞ in a finite field, with that spectrum's dispersion. A defect's absorption can pull a cell's index below √ε∞.", "check_against_measurements": {"summary": "Against measurements on deposited films, at their measured densities, this method's mean error, and its root-mean-square error in a change, were: Young's modulus 15% high and 31% (9 cases, and 4 with no value); index 31% high and 76% (10 cases, and 7 with no value); dielectric constant κ 4% low and 23% (13 cases, and 1 with no value). Over amorphous materials of all sorts, they were 1% high and 2% for 50 bond lengths, and 1% high and 13% for 53 coordination numbers. The index did no better than predicting no change. No formation energy or thermal conductivity was compared.", "properties": {"Young's modulus": {"bar": "missed, with an error in a change of 31%, against a bar of 22% and 143% for predicting no change", "least_change_taken_as_resolved": "37%"}, "dielectric constant κ": {"bar": "missed, with an error in a change of 23%, against a bar of 15% and 40% for predicting no change", "least_change_taken_as_resolved": "27%"}, "mean bond length": {"bar": "missed, with an error in a change of 2.7% among films, against a bar of 2% and 22% for predicting no change", "least_change_taken_as_resolved": "4%"}, "mean coordination number": {"bar": "missed, with an error in a change of 13% (15% among films), against a bar of 10% and 69% for predicting no change", "least_change_taken_as_resolved": "17%"}}, "failed": {"refractive index": "an error in a change of 76%, against a bar of 3.5% and 18% for predicting no change"}}, "caution": "Some of these results are doubtful; see the notes after them.", "atoms_in_the_cell": {"B": 16, "H": 36, "O": 9, "Si": 64}, "density_g_per_cm3": 1.87, "youngs_modulus_gpa": 50.157, "mean_coordination": 3.798, "mean_bond_length_angstrom": 2.196, "formation_energy_ev_per_atom": -0.102, "pressure_gpa": -0.238, "bulk_modulus_gpa": 44.272, "shear_modulus_gpa": 19.127, "failures": [], "structure_from_the_learned_potential": {"cubic_cell_side_angstrom": 12.407, "positions_angstrom": {"B": [[4.385, 1.33, 8.547], [1.327, 0.408, 3.547], [2.521, 11.8, 2.77], [6.24, 7.636, 7.295], [6.421, 5.276, 9.925], [6.49, 5.605, 2.841], [9.698, 0.872, 8.851], [4.909, 0.811, 6.195], [1.929, 11.163, 7.349], [5.504, 8.743, 6.035], [5.62, 2.966, 5.015], [9.067, 4.342, 6.682], [7.591, 12.205, 5.274], [6.56, 4.992, 0.791], [2.607, 1.108, 2.527], [3.53, 1.44, 10.881]], "H": [[2.665, 10.892, 11.696], [2.507, 2.503, 5.222], [4.226, 4.205, 6.055], [5.861, 5.588, 0.012], [6.192, 12.042, 11.316], [6.647, 8.189, 8.268], [7.205, 0.079, 6.381], [3.959, 7.108, 11.321], [8.076, 4.878, 6.271], [8.295, 11.231, 5.327], [6.573, 10.016, 10.064], [3.582, 1.597, 3.006], [4.341, 10.76, 10.395], [6.97, 6.72, 6.853], [4.679, 2.8, 1.582], [10.998, 11.935, 6.593], [11.994, 2.144, 2.278], [8.908, 3.711, 7.693], [6.461, 3.8, 5.175], [1.861, 11.837, 6.361], [3.408, 11.403, 3.455], [3.067, 0.025, 1.772], [1.305, 12.167, 4.556], [6.167, 2.426, 12.123], [5.347, 9.866, 6.415], [4.958, 2.938, 4.013], [2.087, 1.745, 1.648], [5.825, 0.677, 3.014], [3.038, 10.913, 7.718], [6.558, 6.003, 1.622], [3.197, 8.958, 9.415], [6.671, 6.419, 10.197], [3.707, 0.861, 11.926], [8.658, 10.535, 8.835], [8.692, 1.157, 8.257], [6.915, 4.552, 3.197]], "O": [[7.416, 4.382, 9.709], [5.119, 4.91, 9.826], [3.724, 2.856, 10.921], [4.561, 0.505, 7.475], [4.719, 12.32, 5.191], [5.496, 2.037, 5.969], [4.537, 2.696, 8.425], [2.724, 4.477, 9.077], [4.019, 0.772, 9.728]], "Si": [[1.26, 2.201, 4.454], [10.138, 2.33, 10.151], [11.304, 0.586, 7.627], [2.115, 9.63, 12.269], [7.435, 8.122, 5.654], [2.371, 8.445, 3.476], [3.769, 7.967, 0.121], [4.058, 3.715, 9.595], [1.085, 9.297, 7.082], [9.474, 11.443, 9.702], [8.519, 4.893, 0.329], [10.054, 6.311, 3.431], [7.812, 6.955, 3.623], [8.056, 9.156, 2.76], [1.285, 1.015, 10.746], [10.617, 5.588, 6.918], [3.781, 5.517, 5.501], [0.786, 5.666, 1.396], [9.673, 3.234, 1.492], [11.358, 7.228, 1.729], [0.882, 7.826, 5.2], [4.668, 8.425, 4.184], [11.237, 10.377, 0.078], [8.598, 1.271, 4.358], [11.673, 10.558, 9.568], [5.687, 9.299, 0.524], [0.739, 6.898, 9.759], [9.575, 7.012, 0.196], [8.981, 10.79, 11.956], [0.771, 12.123, 8.754], [8.784, 0.187, 1.028], [4.323, 7.236, 7.014], [9.994, 10.138, 3.734], [2.881, 6.736, 1.921], [11.701, 9.499, 2.215], [9.829, 3.043, 5.328], [11.187, 9.209, 7.749], [11.057, 7.068, 8.647], [5.846, 9.995, 2.841], [7.745, 1.959, 2.218], [1.464, 5.552, 5.26], [5.97, 12.052, 4.113], [1.568, 10.144, 2.115], [10.374, 6.094, 10.644], [12.179, 0.661, 2.372], [6.028, 3.085, 1.046], [0.606, 4.283, 3.398], [10.028, 12.365, 3.032], [0.067, 5.141, 11.503], [10.996, 7.242, 5.29], [4.653, 6.159, 3.411], [10.331, 1.579, 12.355], [10.664, 4.096, 3.422], [12.233, 0.173, 0.048], [8.879, 4.261, 10.493], [5.664, 10.689, 11.023], [2.535, 8.023, 8.459], [0.196, 8.982, 11.062], [0.019, 3.007, 10.411], [8.048, 8.813, 0.43], [9.698, 9.101, 5.872], [0.217, 4.413, 6.868], [11.932, 2.301, 6.105], [1.102, 4.546, 9.003]]}}, "structure_relaxed_by_dft": {"cubic_cell_side_angstrom": 12.407, "positions_angstrom": {"B": [[4.428, 1.448, 8.498], [1.373, 0.358, 3.501], [2.619, 11.735, 2.825], [6.265, 7.453, 7.285], [6.422, 5.391, 9.895], [6.457, 5.688, 2.808], [9.636, 0.838, 8.855], [4.93, 0.864, 6.166], [1.969, 11.135, 7.347], [5.512, 8.688, 6.102], [5.627, 3.01, 4.994], [9.058, 4.301, 6.706], [7.604, 12.208, 5.169], [6.564, 5.069, 0.808], [2.693, 1.04, 2.499], [3.883, 1.637, 10.887]], "H": [[2.683, 10.918, 11.694], [2.543, 2.418, 5.292], [4.28, 4.256, 6.066], [5.942, 5.661, 12.367], [6.34, 11.939, 11.164], [6.66, 7.902, 8.318], [7.283, 0.11, 6.294], [3.952, 7.105, 11.289], [7.997, 4.763, 6.387], [8.282, 11.209, 5.173], [6.512, 9.814, 10.021], [3.623, 1.581, 3.02], [4.35, 10.793, 10.374], [6.555, 6.332, 6.906], [4.701, 2.805, 1.52], [10.941, 11.963, 6.52], [12.054, 2.163, 2.236], [9.047, 3.712, 7.772], [6.483, 3.838, 5.1], [2.006, 11.797, 6.342], [3.435, 11.327, 3.587], [3.213, 12.341, 1.84], [1.316, 12.162, 4.543], [6.196, 2.507, 12.055], [5.451, 9.788, 6.575], [4.885, 2.992, 4.048], [2.193, 1.606, 1.559], [5.758, 0.624, 2.937], [3.044, 10.923, 7.845], [6.56, 6.128, 1.604], [3.164, 8.953, 9.5], [6.718, 6.509, 10.2], [3.666, 1.051, 11.905], [8.59, 10.474, 8.919], [8.634, 1.117, 8.236], [6.789, 4.601, 3.176]], "O": [[7.365, 4.418, 9.755], [5.102, 5.095, 9.694], [3.834, 3.01, 10.868], [4.533, 0.595, 7.456], [4.73, 12.354, 5.183], [5.577, 2.057, 5.943], [4.543, 2.81, 8.359], [2.676, 4.51, 9.041], [4.143, 0.917, 9.75]], "Si": [[1.323, 2.145, 4.468], [10.053, 2.301, 10.159], [11.201, 0.613, 7.566], [2.155, 9.641, 12.25], [7.468, 8.02, 5.741], [2.374, 8.432, 3.549], [3.786, 7.958, 0.095], [4.082, 3.872, 9.496], [1.089, 9.277, 7.104], [9.409, 11.42, 9.739], [8.526, 4.925, 0.355], [10.026, 6.268, 3.487], [7.801, 6.947, 3.663], [8.089, 9.13, 2.782], [0.76, 0.933, 10.652], [10.573, 5.603, 6.903], [3.755, 5.538, 5.517], [0.808, 5.647, 1.432], [9.75, 3.302, 1.475], [11.401, 7.187, 1.781], [0.857, 7.819, 5.226], [4.669, 8.496, 4.246], [11.233, 10.275, 0.172], [8.593, 1.309, 4.278], [11.604, 10.56, 9.553], [5.679, 9.303, 0.525], [0.714, 6.921, 9.802], [9.611, 7.037, 0.238], [8.984, 10.761, 12.001], [0.716, 12.083, 8.651], [8.778, 0.106, 1.092], [4.271, 7.284, 7.02], [10.007, 10.139, 3.788], [2.867, 6.752, 1.899], [11.745, 9.437, 2.332], [9.803, 3.036, 5.332], [11.171, 9.171, 7.741], [11.041, 7.056, 8.656], [5.867, 9.974, 2.842], [7.783, 2.007, 2.118], [1.457, 5.554, 5.257], [5.947, 12.058, 4.07], [1.603, 10.146, 2.089], [10.341, 6.064, 10.665], [12.183, 0.683, 2.381], [6.046, 3.148, 0.996], [0.66, 4.24, 3.417], [10.066, 12.342, 3.057], [0.036, 5.179, 11.554], [10.963, 7.321, 5.29], [4.609, 6.233, 3.426], [10.279, 1.574, 12.379], [10.726, 4.071, 3.429], [12.146, 0.066, 0.116], [8.834, 4.256, 10.51], [5.69, 10.615, 10.966], [2.506, 8.032, 8.526], [0.229, 9.056, 11.042], [12.312, 3.106, 10.407], [8.04, 8.795, 0.469], [9.647, 9.144, 5.916], [0.168, 4.424, 6.843], [11.956, 2.296, 6.066], [1.05, 4.568, 8.967]]}}, "notes_on_the_results": {"known_limit": "A later test found that the cells of amorphous Si₅₁H₂₉B₁₃O₇ at 1.870 g/cm³ (a packing of 85) have partly unmixed. On average, Si is 80% of the atoms in a cell's richer half and 28% in the other, where a random mix would give about 58% and 44%. The means over the cells may therefore depend on their size, and needn't be a uniform film's. "}, "run_times": ["melt and quenches on learned NEPs in LAMMPS, and an anneal on PET-MAD-S 1.6, 6 runs (123 to 128 atoms): 5,357 to 6,788 s each on 4 vCPUs (AMD EPYC).", "r²SCAN+rVV10 relaxation in VASP, 6 runs (123 to 128 atoms): 951 to 1,667 s each on 16 vCPUs (AMD EPYC, Intel Xeon).", "r²SCAN response to a field in VASP, 4 runs (123 to 125 atoms): 1,006 to 3,491 s each on 16 vCPUs (AMD EPYC, Intel Xeon).", "r²SCAN+rVV10 force constants in VASP, 4 runs (123 to 125 atoms): 722 to 1,091 s each on 16 vCPUs (AMD EPYC, Intel Xeon).", "r²SCAN+rVV10 elastic constants in VASP, 6 runs (123 to 128 atoms): 1,241 to 2,057 s each on 16 vCPUs (AMD EPYC, Intel Xeon).", "HSE06 levels in VASP, 4 runs (123 to 125 atoms): 127 to 192 s each on 16 vCPUs (AMD EPYC).", "r²SCAN optical spectrum in VASP, 4 runs (123 to 125 atoms): 484 to 984 s each on 16 vCPUs (AMD EPYC, Intel Xeon)."]}